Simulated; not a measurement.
{"formula": "La4MgPd", "space_group": "F-43m", "property": "Bader charges", "method": {"name": "r²SCAN, with Bader's analysis of the density", "program": "our DFT code", "known_error": "In our tests on over 100 crystals, our DFT code's and VASP's mean charges of an element differed by 0.01 e in the median, and by about 0.3 e at most, in perchlorates, where our DFT code's match a calculation with all the electrons."}, "notes": ["Sites are numbered by element in the order of the structure's list, and are given only where an element's atoms differ by 0.05 e or more.", "A Bader charge is not an oxidation state: in a salt it's usually smaller, and in an alloy it also counts how the atoms share the space.", "Our own script averages the atoms' charges, and gives any maximum of the density on a bond between two like atoms of a non-metal or metalloid to those atoms.", "Electrons between the atoms, as in an electride, count as an atom's unless the density has a maximum there."], "structure": {"cell": {"a": 14.545}, "sites": [["La", "16e", 0.0979, 0.0979, 0.0979], ["La", "24f", 0.3145, 0, 0], ["La", "24g", 0.558, 0.25, 0.25], ["Mg", "16e", 0.328, 0.328, 0.328], ["Pd", "16e", 0.893, 0.893, 0.893]], "relaxed_in": "r²SCAN", "starting_structure": "a calculated one from the Alexandria database"}, "values": {"mean_charges_e": {"La": 0.65, "Mg": -0.68, "Pd": -1.91}, "charges_of_unlike_sites_e": {"La1": 0.95, "La2": 0.35, "La3": 0.76}, "mean_basin_volumes_Å3": {"La": 32.3, "Mg": 30.9, "Pd": 31.8}, "electrons_outside_the_atoms_per_formula_unit": 0.03}, "ground_state": {"method": "r²SCAN", "program": "our DFT code", "energy_above_hull_meV_per_atom": 0, "magnetic_order": "none"}, "notes_on_the_results": {"notes": ["The density has maxima away from the nuclei, whose 0.03 electrons per formula unit belong to no atom."]}, "run_times": {"this_property": ["Our DFT code, r²SCAN single point with Bader charges (24 atoms, 5×5×5 k-mesh, spin-polarised): 4.5 min on 16 vCPUs (Intel Xeon)."]}}